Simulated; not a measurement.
{"formula": "K4BrCl3", "space_group": "Cmmm", "property": "Bader charges", "method": {"name": "r²SCAN+rVV10, with Bader's analysis of the density", "program": "our DFT code", "known_error": "In our tests on over 100 crystals, our DFT code's and VASP's mean charges of an element differed by 0.01 e in the median, and by about 0.3 e at most, in perchlorates, where our DFT code's match a calculation with all the electrons."}, "notes": ["A Bader charge is not an oxidation state: in a salt it's usually smaller, and in an alloy it also counts how the atoms share the space.", "Our own script averages the atoms' charges, and gives any maximum of the density on a bond between two like atoms of a non-metal or metalloid to those atoms.", "The remaining notes are on the crystal's structure and ground state.", "The gap of a halide in r²SCAN+rVV10 is typically 25 to 35% too narrow, by our tests."], "structure": {"cell": {"a": 8.931, "b": 12.627, "c": 4.464}, "sites": [["K", "4g", 0.2417, 0, 0], ["K", "4j", 0, 0.2459, 0.5], ["Br", "2c", 0.5, 0, 0.5], ["Cl", "2d", 0, 0, 0.5], ["Cl", "4e", 0.25, 0.25, 0]], "relaxed_in": "r²SCAN+rVV10", "starting_structure": "a calculated one from the Alexandria database"}, "values": {"mean_charges_e": {"K": 0.85, "Br": -0.82, "Cl": -0.85}, "mean_basin_volumes_Å3": {"K": 21.5, "Br": 45.6, "Cl": 40.0}}, "ground_state": {"method": "r²SCAN+rVV10", "program": "our DFT code", "energy_above_hull_meV_per_atom": 4, "magnetic_order": "none"}, "run_times": {"this_property": ["Our DFT code, r²SCAN+rVV10 single point with Bader charges (8 atoms, 144 k-points): 17 s on 4 vCPUs (Intel Xeon)."]}}